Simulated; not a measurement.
{"material": "amorphous SiO₂/largely crystalline HfO₂ with an oxide layer of 50% Ra and 50% Zr, at 10.9×10¹⁴ cations/cm²", "family": "thinner and thicker dipole layers between amorphous silica and largely crystalline hafnia", "design": {"dopant": "Ra", "codopant": "Zr", "share": 50, "cations": 12}, "added_cations_1e14_per_cm2": {"Ra": 5.44, "Zr": 5.44}, "method": "Learned potentials made this structure. NEP89 quenched the two films, and PET-MAD relaxed them, and then, with every mass set to 25 u, melted the middle of the stack at 5000 K, held it at 3200 K for 4.5 ps, cooled it to 1400 K in 9 ps and then to 100 K, and relaxed it. r²SCAN at 500 eV (PAW, Γ point, dipole correction) then relaxed it for up to 12 steps, towards 0.12 eV/Å. Atoms tagged 0 stayed where the potentials put them, and those tagged 2 moved as one body. The undoped stacks' and crystalline oxides' values were calculated beforehand in the DFT code, with the same PAW files. A threshold shift is the vacuum step of a blank, which is the same stack with a layer of HfO₂, less this stack's. The blank's layer has as many cations as this one. What HSE06 adds to the blank is taken from a blank with eight. No cell was tested for whether bonds still join the silica to the hafnia.", "check_against_measurements": "At this dose the method failed its check. With La, Al and Y, mean shifts from the blank were 0.37 V off, where predicting no shift gives 0.29, though the three came out in the measured order. From the stack with no layer, which wasn't the check's zero, they were 0.20 V off. The measured values were interpolated or scaled from other doses, and the other elements and quantities are unchecked at this one. No measured shift was compared for Ra. No measured shift was compared for Zr.", "limits": "There is no silicon channel, gate metal or fixed charge, and the layer was put at the interface by hand. The potentials have no explicit long-range electrostatics. PET-MAD's energies favour large dipoles more than r²SCAN's do, so it probably exaggerates differences between layers. The slab's free faces can set its gap. The melt's height is fixed by an assumed volume for each oxide, which the added thickness mostly repeats.", "note": "This is one small glass. Its step scatters from glass to glass by 0.6 to 1.2 V, depending on the layer, so only the mean of many is a prediction. A state's shares are as the DFT code divides it among the atoms, and another division would give other shares.", "zero_of_the_shifts": "The blank only adds HfO₂ to HfO₂, which should shift nothing, yet its vacuum step lies 0.41 ± 0.05 V from that of the stack with no layer, for an unknown cause. So the zero of these shifts is unsure by about that much, and those from the blank were mostly more negative than the measured ones.", "threshold_shift_of_all_cells_V": {"mean": -0.946, "standard_error": 0.072, "cells": 127, "mean_from_the_stack_with_no_layer": -0.534}, "r2SCAN": {"vacuum_step_hafnia_less_silica_eV": -1.663, "slab_gap_eV": 3.49, "highest_filled_state_shares": {"O": 0.95, "Si": 0.02, "Hf": 0.0, "Ra": 0.02, "Zr": 0.01}, "lowest_empty_state_shares": {"O": 0.4, "Si": 0.0, "Hf": 0.53, "Ra": 0.07, "Zr": 0.0}, "threshold_shift_V": -0.01, "largest_force_left_eV_per_angstrom": 0.442, "dopants": {"Ra": {"effective_coordination_number": 6.1, "oxygen_bond_angstrom": 2.827, "share_of_its_oxygens_on_Si": 0.44, "share_of_its_oxygens_on_Hf": 0.5}, "Zr": {"effective_coordination_number": 4.91, "oxygen_bond_angstrom": 2.057, "share_of_its_oxygens_on_Si": 0.36, "share_of_its_oxygens_on_Hf": 0.54}}, "Si_O_Si_bridges": 42, "oxygens_on_one_Si": 12, "O_O_bonds": 0}, "structure_from_the_learned_potentials": {"cell_angstrom": [10.5, 10.5, 31.0], "elements": "O O O O O Si Si O Si Si Si Si O O O O O O Si O O O Si O Si Si O Si Si O O O O O O Si O O O O Si O O O O Si Si Si O O O Si Si Si O O O O O O O Si O O O Si O O Si Si O O Hf O O O Hf Hf O O O O Hf O O Hf O O Hf O Hf O O O Hf O O O O O Hf Hf O O O O O O O Hf O O O O O O O Hf Hf Hf Hf O O O O O Hf O O Hf Hf O O Hf Hf O O Hf Hf O Hf Hf O O Ra O O Zr O O O O O O O Ra O Zr O O Zr Ra O Zr O Ra O Zr O Ra Zr Ra O O", "tags": "000111011101001011000011101100111010001100010100101011000010011110001111122112112121112111222211122221122222211211121122211122222212112112111221111111111111111111111111111111", "positions_angstrom": [[0.65, 7.372, 8.592], [7.923, 1.244, 8.821], [8.606, 9.774, 5.808], [0.286, 1.937, 11.53], [3.581, 9.437, 9.875], [7.423, 7.318, 9.895], [7.054, 9.508, 6.25], [6.085, 8.231, 10.168], [7.975, 2.851, 9.145], [5.192, 2.575, 10.424], [3.577, 5.791, 7.182], [4.776, 8.886, 10.976], [9.646, 9.429, 8.115], [1.666, 3.479, 5.256], [8.845, 8.125, 10.09], [0.365, 2.667, 7.354], [10.32, 4.483, 12.034], [7.612, 6.166, 11.009], [6.63, 6.561, 6.986], [2.725, 1.775, 6.877], [2.504, 6.864, 6.583], [7.392, 6.573, 8.43], [1.504, 1.395, 12.426], [2.311, 0.351, 11.493], [8.705, 4.437, 15.811], [6.426, 0.661, 8.558], [5.541, 0.991, 9.911], [9.252, 4.143, 13.2], [10.016, 9.482, 6.547], [9.395, 3.806, 5.483], [9.183, 3.196, 10.111], [6.175, 6.305, 13.287], [7.72, 4.124, 12.618], [0.58, 0.2, 6.364], [9.626, 2.721, 13.876], [1.262, 1.297, 7.367], [8.175, 3.65, 7.796], [7.003, 2.709, 5.556], [6.616, 3.238, 9.959], [3.855, 3.228, 9.808], [0.353, 3.848, 6.207], [1.536, 0.612, 8.795], [5.041, 6.431, 7.274], [4.277, 1.652, 14.54], [3.737, 4.37, 6.437], [6.733, 5.355, 12.087], [5.783, 1.675, 5.866], [3.136, 2.977, 5.872], [4.188, 4.193, 13.971], [4.432, 2.27, 5.139], [2.506, 2.6, 12.786], [7.929, 3.869, 6.209], [2.754, 4.472, 9.912], [2.104, 10.14, 10.022], [6.676, 9.743, 7.823], [6.801, 7.912, 6.081], [5.627, 1.62, 7.5], [6.175, 0.134, 5.424], [5.322, 9.882, 12.123], [0.434, 5.36, 6.824], [0.163, 8.031, 6.13], [10.217, 8.498, 9.305], [0.793, 9.198, 10.303], [5.047, 2.333, 12.066], [3.956, 7.764, 11.818], [0.928, 6.899, 7.037], [2.892, 5.455, 8.614], [7.207, 5.324, 6.099], [4.034, 2.734, 13.346], [0.087, 3.404, 10.834], [1.273, 3.767, 9.834], [2.735, 5.221, 11.32], [8.233, 5.706, 21.542], [1.576, 0.132, 23.848], [10.321, 8.237, 25.859], [1.358, 8.498, 16.152], [9.198, 4.609, 18.67], [3.324, 1.549, 24.332], [0.461, 9.07, 19.068], [9.722, 4.472, 20.788], [6.825, 0.179, 25.803], [10.248, 9.267, 21.741], [10.322, 6.797, 24.335], [2.958, 7.801, 18.408], [5.782, 1.342, 16.891], [5.487, 10.128, 18.251], [5.072, 7.912, 24.045], [4.89, 5.941, 19.945], [1.307, 0.076, 21.726], [2.927, 9.164, 21.387], [5.073, 9.385, 25.433], [8.584, 5.383, 23.849], [3.323, 0.179, 25.805], [8.57, 7.909, 24.047], [1.215, 4.825, 21.598], [7.574, 5.489, 19.557], [10.319, 6.278, 18.655], [6.819, 8.238, 25.861], [5.073, 2.663, 24.041], [6.824, 5.428, 25.804], [5.073, 4.134, 25.432], [4.878, 4.982, 21.836], [9.818, 2.613, 18.843], [10.326, 5.428, 25.808], [3.323, 5.43, 25.806], [3.324, 8.239, 25.859], [8.584, 0.132, 23.849], [1.575, 5.382, 23.849], [10.325, 0.177, 25.806], [3.629, 7.515, 20.29], [10.229, 6.502, 22.199], [8.573, 2.66, 24.046], [3.251, 2.571, 18.443], [8.598, 7.748, 20.439], [1.795, 6.364, 20.532], [1.572, 7.91, 24.048], [7.476, 0.28, 18.501], [1.194, 2.172, 18.402], [3.322, 6.8, 24.334], [6.821, 6.799, 24.335], [1.573, 9.384, 25.434], [4.806, 0.896, 20.044], [6.848, 4.387, 21.984], [3.148, 3.953, 21.963], [5.078, 0.136, 23.848], [10.325, 2.988, 25.856], [8.574, 9.383, 25.434], [6.821, 2.989, 25.858], [1.576, 2.66, 24.045], [1.576, 4.134, 25.434], [8.24, 8.851, 22.089], [3.325, 2.988, 25.858], [6.989, 7.182, 22.299], [5.854, 4.47, 18.873], [6.822, 1.55, 24.333], [6.847, 10.197, 21.807], [4.867, 4.171, 17.149], [8.576, 4.134, 25.433], [4.772, 10.188, 21.569], [3.748, 6.656, 22.196], [3.335, 2.428, 20.499], [10.324, 1.547, 24.332], [5.074, 5.385, 23.848], [0.02, 1.509, 22.224], [3.406, 9.387, 14.059], [6.11, 8.696, 17.103], [3.274, 1.168, 22.17], [3.984, 2.314, 16.573], [1.052, 0.697, 13.829], [9.238, 5.209, 14.452], [8.354, 5.576, 16.909], [5.119, 3.421, 20.345], [0.661, 0.628, 17.177], [3.636, 0.097, 17.265], [3.509, 6.783, 14.531], [8.262, 1.945, 20.865], [5.344, 4.873, 11.462], [4.011, 5.931, 12.687], [7.485, 3.402, 15.62], [8.895, 0.81, 15.788], [7.682, 1.807, 17.072], [5.79, 6.319, 15.769], [7.426, 3.274, 18.468], [0.186, 1.726, 15.388], [1.771, 0.919, 19.895], [7.339, 0.948, 12.757], [1.91, 2.648, 16.258], [1.944, 9.451, 17.69], [5.14, 8.873, 19.986], [8.78, 8.686, 17.411], [0.127, 7.571, 20.265], [1.843, 5.958, 16.536], [1.585, 3.555, 20.052], [9.944, 3.625, 16.531]]}, "structure_after_r2SCAN": {"cell_angstrom": [10.5, 10.5, 31.0], "elements": "O O O O O Si Si O Si Si Si Si O O O O O O Si O O O Si O Si Si O Si Si O O O O O O Si O O O O Si O O O O Si Si Si O O O Si Si Si O O O O O O O Si O O O Si O O Si Si O O Hf O O O Hf Hf O O O O Hf O O Hf O O Hf O Hf O O O Hf O O O O O Hf Hf O O O O O O O Hf O O O O O O O Hf Hf Hf Hf O O O O O Hf O O Hf Hf O O Hf Hf O O Hf Hf O Hf Hf O O Ra O O Zr O O O O O O O Ra O Zr O O Zr Ra O Zr O Ra O Zr O Ra Zr Ra O O", "tags": "000111011101001011000011101100111010001100010100101011000010011110001111122112112121112111222211122221122222211211121122211122222212112112111221111111111111111111111111111111", "positions_angstrom": [[0.65, 7.372, 8.592], [7.923, 1.244, 8.821], [8.606, 9.774, 5.808], [0.245, 1.894, 11.401], [3.577, 9.412, 9.823], [7.425, 7.285, 9.905], [7.054, 9.508, 6.25], [6.105, 8.223, 10.139], [7.949, 2.851, 9.138], [5.146, 2.57, 10.367], [3.577, 5.791, 7.182], [4.764, 8.842, 10.925], [9.646, 9.429, 8.115], [1.666, 3.479, 5.256], [8.864, 8.062, 10.085], [0.365, 2.667, 7.354], [10.287, 4.408, 12.106], [7.584, 6.12, 11.013], [6.63, 6.561, 6.986], [2.725, 1.775, 6.877], [2.504, 6.864, 6.583], [7.392, 6.573, 8.43], [1.417, 1.342, 12.342], [2.321, 0.352, 11.446], [8.321, 4.001, 15.739], [6.426, 0.661, 8.558], [5.518, 0.973, 9.889], [9.161, 3.941, 13.187], [10.016, 9.482, 6.547], [9.395, 3.806, 5.483], [9.12, 3.287, 10.11], [6.137, 6.114, 13.261], [7.671, 3.945, 12.512], [0.58, 0.2, 6.364], [9.62, 2.533, 13.81], [1.262, 1.297, 7.367], [8.175, 3.65, 7.796], [7.003, 2.709, 5.556], [6.547, 3.23, 9.846], [3.786, 3.167, 9.716], [0.353, 3.848, 6.207], [1.536, 0.612, 8.795], [5.041, 6.431, 7.274], [4.241, 1.489, 14.361], [3.737, 4.37, 6.437], [6.709, 5.221, 12.032], [5.783, 1.675, 5.866], [3.136, 2.977, 5.872], [4.078, 4.056, 13.995], [4.432, 2.27, 5.139], [2.365, 2.574, 12.773], [7.929, 3.869, 6.209], [2.71, 4.416, 9.86], [2.114, 10.125, 9.994], [6.676, 9.743, 7.823], [6.801, 7.912, 6.081], [5.627, 1.62, 7.5], [6.175, 0.134, 5.424], [5.245, 9.802, 12.112], [0.434, 5.36, 6.824], [0.163, 8.031, 6.13], [10.214, 8.492, 9.303], [0.789, 9.198, 10.294], [4.923, 2.293, 11.987], [3.957, 7.646, 11.657], [0.928, 6.899, 7.037], [2.892, 5.455, 8.614], [7.207, 5.324, 6.099], [3.919, 2.645, 13.256], [0.038, 3.404, 10.817], [1.193, 3.8, 9.79], [2.706, 5.103, 11.298], [8.691, 4.864, 21.427], [1.977, -0.655, 23.626], [10.721, 7.451, 25.636], [1.231, 7.86, 15.963], [9.518, 3.865, 18.493], [3.724, 0.762, 24.11], [0.388, 8.488, 18.789], [10.169, 3.69, 20.531], [7.226, -0.608, 25.581], [10.706, 8.46, 21.517], [10.722, 6.01, 24.113], [2.718, 7.116, 18.54], [5.716, 0.837, 16.621], [5.574, 9.56, 17.992], [5.473, 7.125, 23.823], [5.337, 5.44, 19.763], [1.688, -0.669, 21.497], [3.332, 8.432, 21.335], [5.474, 8.598, 25.211], [8.984, 4.597, 23.627], [3.723, -0.607, 25.583], [8.97, 7.123, 23.825], [1.619, 4.018, 21.41], [8.009, 4.755, 19.519], [10.583, 5.539, 18.237], [7.22, 7.451, 25.639], [5.473, 1.876, 23.819], [7.225, 4.641, 25.582], [5.474, 3.348, 25.21], [5.32, 4.291, 21.562], [10.218, 1.939, 18.499], [10.726, 4.642, 25.586], [3.724, 4.643, 25.584], [3.724, 7.453, 25.637], [8.984, -0.655, 23.627], [1.976, 4.595, 23.627], [10.726, -0.609, 25.584], [3.867, 6.819, 20.16], [10.604, 5.702, 22.007], [8.974, 1.874, 23.824], [3.686, 1.627, 18.13], [9.032, 6.941, 20.234], [2.114, 5.562, 20.396], [1.973, 7.123, 23.826], [7.606, -0.216, 18.231], [1.603, 1.461, 18.233], [3.722, 6.013, 24.112], [7.221, 6.012, 24.113], [1.974, 8.598, 25.212], [5.326, 0.278, 19.921], [7.242, 3.548, 21.826], [3.611, 3.217, 21.743], [5.478, -0.651, 23.626], [10.725, 2.201, 25.634], [8.974, 8.597, 25.212], [7.222, 2.202, 25.636], [1.976, 1.874, 23.822], [1.976, 3.347, 25.211], [8.703, 8.034, 21.846], [3.726, 2.201, 25.636], [7.406, 6.354, 22.088], [6.314, 4.131, 18.539], [7.223, 0.764, 24.111], [7.251, 9.344, 21.559], [4.947, 3.934, 17.044], [8.977, 3.347, 25.211], [5.172, 9.457, 21.344], [4.095, 5.894, 22.011], [3.837, 1.727, 20.256], [10.725, 0.76, 24.11], [5.475, 4.598, 23.625], [0.404, 0.747, 22.006], [3.176, 9.264, 13.973], [6.441, 8.257, 16.891], [3.697, 0.463, 21.936], [4.178, 2.273, 16.324], [0.991, 0.566, 13.702], [8.984, 4.939, 14.509], [7.771, 4.978, 16.918], [5.454, 2.931, 19.919], [1.03, 0.102, 16.788], [3.85, -1.18, 16.962], [3.284, 6.655, 14.237], [8.505, 1.144, 20.546], [5.338, 4.733, 11.362], [4.021, 5.872, 12.564], [7.248, 2.862, 15.381], [9.0, 0.4, 15.598], [7.654, 1.226, 16.882], [5.375, 6.279, 15.771], [7.69, 2.632, 18.301], [0.179, 1.43, 15.366], [2.182, 0.073, 19.632], [7.061, 0.918, 13.06], [1.99, 2.463, 16.279], [1.984, 8.727, 17.476], [5.289, 8.243, 19.659], [8.97, 8.101, 17.015], [0.503, 6.812, 19.82], [1.4, 5.304, 15.5], [2.052, 2.754, 19.847], [9.667, 3.26, 16.377]]}, "run_times": ["melt and quench of 2 cells with the learned potential PET-MAD, 64 runs (174 atoms): 2,303 to 6,166 s each on 4 vCPUs (AMD EPYC, Intel Xeon).", "r²SCAN relaxation, 127 runs (174 atoms): 258 to 2,136 s each on 16 vCPUs (AMD EPYC, Intel Xeon).", "HSE06 single point, 4 runs (174 atoms): 678 to 1,135 s each on 16 vCPUs (AMD EPYC)."]}